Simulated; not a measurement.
{"formula": "HfS2", "space_group": "P-3m1", "property": "point defect", "of": {"defect": "Mo on Hf's site"}, "method": {"name": "r²SCAN+rVV10 supercell at one k-point, searched from several starting structures in PBEsol, corrected for its size, and set against HSE06's band edges, with the energies of the states that are stable or nearly so from a larger supercell of 108 atoms", "program": "VASP 6.6.1, with our DFT code for the band edges and the permittivity, and pydefect 0.10.1 for the correction", "known_error": "Twenty-nine levels of Ti to Cu, nearly all in tetrahedral semiconductors, were 0.2 eV from measured ones on average, but both in gaps of over 3.5 eV were 0.8 too high; formation energies were 0.5 eV off for Schottky and Frenkel pairs, nearly all in halides, and a like calculation of neutral oxygen vacancies was 0.8 eV off; those tests had no larger supercell and no 4d or 5d guest."}, "notes": ["Charges from +2 to −4 were calculated, in a supercell of 54 atoms whose images lie 10.9 Å apart. There, at one mean-value k-point, away from Γ, VASP relaxed 29 defect structures with PBEsol, and then, with r²SCAN+rVV10, the best at each charge that the defect held. A relaxation stops, often at its first step in the second functional, once it is predicted to gain under 4 meV more in the first or 8 meV in the second, and that gain is counted. One that runs out of steps may have up to 50 meV left. The size correction (after Kumagai and Oba) uses a static permittivity of 5 to 36 by axis.", "The remaining notes are on the crystal's structure and ground state.", "The gap in r²SCAN+rVV10 is typically 20 to 30% too narrow, by our tests."], "caution": "The crystal's structure or ground state is in some doubt; see the notes after the results.", "values": {"host_band_gap_eV": 1.86, "stable_charges": [2, 1, 0, -1], "further_charges_may_be_stable": true, "transition_levels": [{"charges": "+2/+1", "above_valence_band_eV": 0.27, "below_conduction_band_eV": 1.59}, {"charges": "+1/0", "above_valence_band_eV": 0.45, "below_conduction_band_eV": 1.41}, {"charges": "0/-1", "above_valence_band_eV": 1.29, "below_conduction_band_eV": 0.57}], "formation_energy_with_fermi_level_at_valence_band_top_eV": {"+2": 0.94, "+1": 1.21, "0": 1.67, "-1": 2.96, "-2": 5.15}, "formation_energy_with_fermi_level_in_mid_gap_eV": 1.67, "growth_for_these_energies": {"favours_the_defect": "most", "chemical_potentials_from_elements_at_0_K_eV": {"Mo": -2.67, "Hf": -5.11}, "in_equilibrium_with": ["solid MoS₂ from the Materials Project"]}, "unpaired_electrons": {"+2": 0, "+1": 1, "0": 2, "-1": 1}, "capture_of_a_carrier": {"charge_before": -1, "captures": "hole", "zero_phonon_line_eV": 1.29, "relaxation_energy_eV": 0.3, "mean_phonon_energy_meV": 32, "huang_rhys_factor": 9.5, "classical_barrier_to_nonradiative_capture_eV": 0.8, "emission_peak_if_radiative_eV": 0.99, "emission_width_at_300_K_eV": 0.31}}, "structure": {"cell": {"a": 3.63, "c": 5.88}, "sites": [["Hf", "1a", 0, 0, 0], ["S", "2d", "1/3", "2/3", 0.2445]], "relaxed_in": "r²SCAN+rVV10", "starting_structure": "a calculated one from the Materials Project"}, "ground_state": {"method": "r²SCAN+rVV10", "program": "our DFT code", "energy_above_hull_meV_per_atom": 0, "magnetic_order": "none"}, "notes_on_the_results": {"notes": ["Aligned by the mean electrostatic potential, HSE06's valence-band top lies 0.30 eV below r²SCAN+rVV10's, and its conduction-band bottom 0.20 eV above r²SCAN+rVV10's, whose gap is 1.35 eV with the supercell's settings. These values leave out spin–orbit coupling, which hardly changes the ground state's gap. Unless it is said below, a deep level stays put while those edges move, so its depth changes by that edge's shift.", "With r²SCAN+rVV10, VASP also relaxed the states that are stable or nearly so in a larger supercell, of 108 atoms whose images lie 13.9 Å apart, and corrected them likewise. That changed their energies by −0.11 eV at +2, +0.03 eV at +1, +0.08 eV at 0, −0.07 eV at −1 and −0.04 eV at −2. The results include those changes, while the structures, the relaxation that follows a capture and any other state's energy are the first cell's. Counting from the valence-band top, the first cell alone gave (+2/+1) at 0.13 eV; (+1/0) at 0.40 eV; (0/−1) at 1.45 eV. A still larger cell might move (+2/+1) and (0/−1) by up to as much again, either way.", "At a charge of +2, it has 6 S at 2.28 to 2.61 Å, where Hf had 6 S at 2.54 Å, and lies 0.4 Å off the site. At a charge of +1, with one unpaired electron and 83% of the atoms' spin on one Mo, it has 6 S at 2.25 to 2.72 Å, where Hf had 6 S at 2.54 Å, and lies 0.3 Å off the site. At a charge of 0, with two unpaired electrons and 88% of the atoms' spin on one Mo, it has 6 S at 2.46 to 2.52 Å, where Hf had 6 S at 2.54 Å. At a charge of −1, with one unpaired electron and 82% of the atoms' spin on one Mo, it has 6 S at 2.52 Å, where Hf had 6 S at 2.54 Å.", "At a charge of −1 the defect can capture a hole from the valence-band top, which frees 1.29 eV. The atoms then move, by 1.6 amu^½ Å in mass-weighted distance, and give 0.30 eV to phonons, so the emission peaks at 0.99 eV. Of that relaxation, 0.21 eV is the correction for the cell's size, mostly for the ions' polarisation beyond it. The motion and its forces are only those within the cell. By the forces that set off that motion, the phonons' mean energy is 32 meV, and so the Huang–Rhys factor is 9.5. That makes the band 0.23 eV wide at half its height in the cold, and 0.31 eV at 300 K. The two states' parabolas cross 0.80 eV up, which is the classical barrier to capture without light. Any error in HSE06's gap passes into these energies. Stiff modes rule the phonons' mean energy, so the Huang–Rhys factor is a lower bound. This isn't the light of a transition within Mo's own d or f shells, which wasn't calculated. In our tests in GaN, this method's emission peaks were 0.15 to 0.9 eV too low.", "Where Mo has a partly filled d or f shell, its levels are less sure, since r²SCAN misplaces such a shell. At a charge of −2 a state with four unpaired electrons lay lowest in PBEsol, but had some of its charge in a band. So the one that was kept, with no unpaired electrons, may be an excited state, and that charge more stable than it seems. That near the valence-band top, and at so high a charge, (+2/+1) may not lie in the gap at all, given the error of the correction for the cell's size.", "The level (+2/+1) lies inside r²SCAN's own valence band, and would leave the gap if it moved with that edge to HSE06's. The charge +1 is stable by only 0.09 eV, which is within this method's error, so it may not be stable at all. Each charge's spin was chosen at a k-point that splits degenerate levels, and in PBEsol unless another came close there, so a higher one may be the true one. Only the nearest neighbours are listed, so longer bonds may be left out.", "The functionals r²SCAN+rVV10, HSE06 and DD-RSH-CAM agree that this defect can turn positive (a donor level) or negative (an acceptor level), but not on its charges: in r²SCAN+rVV10 it is stable at a charge of +2, +1, 0 and −1; in HSE06 and DD-RSH-CAM at +1, 0 and −1. A level counts here however deep it is, and needn't dope the crystal. Further charges may be stable in r²SCAN+rVV10. Of the levels that can be compared, (+1/0) differs most: r²SCAN+rVV10, HSE06 and DD-RSH-CAM put it 24%, 16% and 14% of the way up their gaps, and differ by 10% of the gap. These results aren't independent: each hybrid starts from r²SCAN+rVV10's structures and spins and tries no other charge, and r²SCAN+rVV10 takes HSE06's band edges.", "The remaining notes are on the crystal's structure and ground state.", "Only estimates put some other structures of this formula higher, so one may still be lower. They rest on stored DFT results in our DFT code's r²SCAN, shifted by a fit to the scale of our DFT code's r²SCAN+rVV10. Only the shift depends on structures that a learned potential relaxed."]}, "run_times": {"this_property": ["Our DFT code, r²SCAN single point, 2 runs (3 atoms): 3 s (196 k-points) and 5 s (700 k-points) on 4 vCPUs (AMD EPYC).", "Our DFT code, r²SCAN single point with band energies, 3 runs (3 atoms): from 4 s (320 k-points, bands at 4 k-points) to 6 s (196 k-points, bands at 119 k-points) on 4 vCPUs (AMD EPYC), summing to 15 s.", "Our DFT code, HSE06 single point with band energies (3 atoms, 288 k-points, bands at 4 k-points): 27 s on 16 vCPUs (AMD EPYC).", "Our DFT code, r²SCAN DFPT Γ-point phonons, permittivity and Born charges with their ground state (3 atoms, 288 k-points, further k-points of its own for the field's response): 22 s on 4 vCPUs (AMD EPYC).", "pydefect, finite-size charge corrections, 33 runs: 2 to 3 s each on 4 vCPUs, summing to 74 s.", "Its runs, timed or not, include those on the perfect crystal, and any on an element, but not those behind its hull of competing phases."]}}